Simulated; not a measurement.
{"formula": "Ag2WO4", "space_group": "Pnnm", "property": "the band gap in the modified Becke–Johnson potential, a semilocal stand-in for a hybrid", "method": {"name": "the mBJ potential, starting from the crystal as relaxed in r²SCAN", "program": "VASP 6.6.1", "run_in": "mBJ", "in_general": "Tran and Blaha's potential (2009) is made for gaps. It is self-consistent on the ground state's structure and magnetic order, without spin–orbit coupling. In our tests against measured gaps, it erred by 0.2 eV without bias for 29 common s–p semiconductors, where r²SCAN was 0.55 too low. mBJ averaged 0.7 too low for wide-gap insulators, 0.4 for empty d shells and 1.3 for copper(I). Open d shells can be far off. VASP gives the potential and its levels, and our own scripts find the band edges.", "caveats": ["The authors of mBJ fitted its two parameters to the measured band gaps of 23 solids, and this crystal may have been among them."]}, "structure": {"cell": {"a": 6.169, "b": 10.136, "c": 12.125}, "sites": [["Ag", "2a", 0, 0, 0], ["Ag", "2c", 0, 0.5, 0], ["Ag", "4e", 0, 0, 0.2818], ["Ag", "8h", 0.0117, 0.2456, 0.1491], ["W", "4f", 0, 0.5, 0.3558], ["W", "4g", 0.4858, 0.7262, 0], ["O", "4g", 0.2961, 0.3896, 0], ["O", "4g", 0.3391, 0.916, 0], ["O", "8h", 0.1655, 0.6535, 0.3896], ["O", "8h", 0.1823, 0.1748, 0.3867], ["O", "8h", 0.1857, 0.4228, 0.2637]], "relaxed_in": "r²SCAN", "starting_structure": "a calculated one from the Materials Project"}, "values": {"band_gap_in_mBJ_in_eV": 2.68, "excess_of_the_least_direct_gap_over_the_band_gap_in_mBJ_in_eV": 0.02}, "notes_on_the_results": {"notes": ["Band gap in mBJ, by VASP, on the structure that r²SCAN gave: 2.68 eV, indirect, from Γ to the zone-boundary point k = (0, 0.5, 0). The least direct gap is 2.70 eV, at a point near k = (0, 0.37, 0). Here k is in the reciprocal axes of the conventional cell.", "The potential's strength c, which follows from the cell's mean of |∇ρ|/ρ, is 1.42. Becke and Johnson's own potential has c = 1.", "Band gap in r²SCAN itself, by our DFT code in the ground state: 1.87 eV, indirect, from a point near k = (0, 0.26, 0) to the zone-boundary point k = (0, 0.5, 0)."]}, "run_times": {"this_calculation": ["VASP, mBJ ground state and band-edge search, with its SCF unconverged (56 atoms, 12 k-points): 50 min on 16 vCPUs (AMD EPYC).", "VASP, mBJ ground state and band-edge search (56 atoms, 12 k-points): 98 min on 16 vCPUs (AMD EPYC).", "Together these used 40 vCPU-hours."]}}